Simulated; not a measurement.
{"formula": "BaAl2O4", "space_group": "P6_322", "property": "core-level binding energy in X-ray photoemission", "of": {"line": "Al 2p3/2"}, "method": {"name": "HSE06 without the valence electrons' spin–orbit coupling, with a core electron taken out of one atom in a supercell of 42 atoms, and the valence electrons relaxed (ΔSCF)", "program": "dft", "known_error": "In our tests without moments, this calculation in HSE06 missed 25 measured lines of B to Ti by 0.45 eV on average, mostly on the low side."}, "notes": ["The hole leaves the supercell charged. The DFT code adds 0.84 eV for its periodic images, with the electrons' permittivity of 2.8 to 2.9 that it gives in r²SCAN.", "Counted from the valence band's top, an energy tells as much of that top as of the atom's charge, and a spectrum that is counted from the Fermi level would lie higher.", "The energies are the calculation's own, with no measured line to set their scale. In the supercell, the DFT code's search for a lower state of the electrons was off. Satellites, vibrations and surfaces are left out.", "The remaining notes are on the crystal's structure and ground state.", "The gap in r²SCAN is typically 20 to 30% too narrow, by our tests."], "values": {"binding_energy_from_the_valence_band_top_eV": 70.25, "counted_from": "the valence band's top"}, "structure": {"cell": {"a": 5.203, "c": 8.895}, "sites": [["Ba", "2b", 0, 0, 0.25], ["Al", "4f", "1/3", "2/3", 0.0541], ["O", "2c", "1/3", "2/3", 0.25], ["O", "6g", 0.6463, 0, 0]], "relaxed_in": "r²SCAN", "starting_structure": "a calculated one from the Materials Project"}, "ground_state": {"method": "r²SCAN", "program": "dft", "energy_above_hull_meV_per_atom": 0, "magnetic_order": "none"}, "notes_on_the_results": {"notes": ["The same calculation in plain r²SCAN gives 72.58 eV. Part of that difference is the core's own, and alike in all of the element's crystals."]}, "run_times": {"this_property": ["HSE06 single point (14 atoms, 24 k-points): 9 s on 16 vCPUs (AMD EPYC).", "r²SCAN DFPT permittivity and Born charges with their ground state (14 atoms, 75 k-points, 75-point k-mesh for the density and further k-points of its own for the field's response): 8 s on 16 vCPUs (AMD EPYC).", "pydefect, image-charge correction: 3 s on 4 vCPUs (Intel Xeon).", "HSE06 ΔSCF core-level binding energy from a ground state and a spin-polarised core-hole run (42 atoms, 2×2×2 k-mesh): 4.4 min on 16 vCPUs (AMD EPYC).", "r²SCAN single point (14 atoms, 24 k-points): 6 s on 4 vCPUs (AMD EPYC).", "r²SCAN ΔSCF core-level binding energy from a ground state and a spin-polarised core-hole run (42 atoms, 2×2×2 k-mesh): 20 s on 16 vCPUs (AMD EPYC).", "Together these used 81 vCPU-minutes."]}}